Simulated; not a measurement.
{"formula": "NH6AsO4", "space_group": "I-42d", "property": "the elastic constants, and the bulk, shear and Young's moduli", "method": {"name": "small strains, starting from the crystal as relaxed in PBE", "program": "our DFT code", "run_in": "PBE", "as_run": ["Our DFT code strained the relaxed crystal, in PBE."], "in_general": "The cell is strained slightly along each independent direction, its atoms are relaxed, and the elastic constants are read from the stresses, in the ground state's own method and magnetic order. The moduli are Hill's means for a dense polycrystal at 0 K. They say how a perfect crystal gives at first, and nothing of when it yields or breaks. Our DFT code, VASP or ABINIT gives the forces and stresses, and our own scripts fit the constants to them. Outside our DFT code they also relax the atoms, and they correct VASP's stress for its cutoff.", "caveats": ["In the real crystal, the H of each of the shortest hydrogen bonds lies in one of two places at random. Here it lies midway between them."]}, "notes": ["Our DFT code strained the relaxed crystal, in PBE."], "caution": "Some of these results are doubtful; see the notes after them.", "values": {"bulk_modulus_in_GPa": null, "shear_modulus_in_GPa": null, "Young's_modulus_in_GPa": null}, "structure": {"cell": {"a": 7.555, "c": 8.425}, "sites": [["N", "4a", 0, 0, 0], ["H", "8d", 0.3435, 0.25, 0.125], ["H", "16e", 0.0198, 0.6121, 0.3198], ["As", "4b", 0, 0, 0.5], ["O", "16e", 0.0903, 0.6651, 0.8638]], "relaxed_in": "PBE", "starting_structure": "a calculated one from the Materials Project"}, "notes_on_the_results": {"notes": ["Stiffness: a strain of about 1% moves atoms by up to 0.21 Å, and that cell ends about 3 meV per atom below the relaxed crystal. So the crystal is unstable, or only a small barrier keeps it from a lower structure, and there are no reliable elastic constants. Atoms of the site H1 move furthest, one of them roughly along [02−1], under the strain ε₂ = +1%, ε₅ = −1.5% (x along a and y in the plane of a and b).", "A linear fit to the stresses all the same gives, in GPa, C₁₁ = 66.6, C₁₂ = 27.4, C₁₃ = 25.2, C₃₃ = 20.8, C₄₄ = 7.5, C₆₆ = 11.0 (atoms relaxed under strains of about 1%, x along a and y in the plane of a and b). Hill's mean of those gives a bulk modulus of 27.0 GPa and a shear modulus of 8.7 GPa. These numbers may be far off, and don't count as results.", "That fit includes the lower structure's stress, so its numbers aren't this crystal's."]}, "run_times": {"this_calculation": ["Our DFT code, PBE relaxation in a fixed cell for the elastic constants, 4 runs (24 atoms, 72 k-points): from 13 s (5 steps) to 43 s (19 steps) on 16 vCPUs (AMD EPYC), summing to 1.8 min."]}}